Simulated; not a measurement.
{"step": "SiH3N(CH3)2* → N(CH3)2* + SiH3*", "covered_by": "CH2CHCH2*, 3 in the cell, or 2.9 a nm²", "face": "δ-Ni₂Si(100)", "about": "Part of a network of reactions for the thermal atomic layer deposition of Ni2Si on itself. The slab was cut from the crystal at rev-vdW-DF2's lattice (a = 5.016, b = 3.715, c = 7.040 Å), and is 6.9 Å thick, with its lowest 44% of atoms held and Ni outermost. In rev-vdW-DF2 it had the lowest surface energy, by only 1 to 3%, of 57 endings of 9 low-index faces that aren't polar, each in its smallest cell, at chemical potentials midway between those of the film's equilibria with its two neighbouring solids. In rev-vdW-DF2's tests of this slab with Cl, CO and an adatom, a finer k-mesh than the energies' moved an energy of adsorption by up to 0.007 eV (0.5%), a wider cell (where the site was the same) by 0.009 eV (0.7%), and more held layers by 0.07 eV (5.0%), where the percentages are of those energies' mean size. The film is taken to be this form of the crystal, though it may grow in another, or be amorphous.", "method": "Plane-wave PAW DFT in our DFT code. rev-vdW-DF2 made the structures and vibrations, from starts that learned potentials proposed, and r²SCAN+rVV10, optB88-vdW and RPBE are single points on those structures. optB88-vdW is close kin to rev-vdW-DF2, so their agreement shows little. RPBE has no dispersion, so it binds large fragments too weakly, to the slab and to each other. A star marks what is adsorbed. Energies are electronic, with no zero-point energy unless they say so. PET-MAD ran with D3 dispersion. The slab is Ni48Si24, with its lowest 32 atoms held, in a cell of 1.05 nm² by 25 Å, with a dipole correction. Its k-mesh is 2×2 shifted for structures and 3×3 for energies, which are extrapolated from a Gaussian smearing of 0.2 eV. Each energy had a search for lower electronic states. rev-vdW-DF2's also tested for a magnet, and the other methods have spin only where it found one. In a bond or a structure the slab's atoms are marked (s) and the layer's (l), and z is from the slab's highest atom under the layer alone. Atoms count as bonded within 1.22 times the sum of their covalent radii plus 0.1 Å, and hollows of different stacking aren't told apart. Wavenumbers are with the slab held still, so by the reduced mass the stretch of a bond to one of its atoms is too low, by up to about half where that atom is much the lighter. The layer is held still too, so the stretch of a heavy atom's bond to one of its light atoms can be several times too low. The layer's copies are spectators, and whatever the equation names is added to them. Every structure has that same count, which stay whole on the slab but are arranged anew, and its energy is taken against the layer alone, as its own search arranged it, which needn't be the lowest way. What is added can squeeze the spectators into the rest of a small cell, which can cost more than on a wide face at this coverage. Only a metal atom that is added, bare or in a complex, may bond to spectators, and not if one of its ligands is their like. Any other bond to one counts as another species, and so as another step. Whether such a layer would form, or last at a process's temperature, isn't tested here. Each reactant and product is at its lowest found, in a cell of its own with the whole layer. But SiH3N(CH3)2* was sought by landing the free molecule, so a lower form may lie behind a barrier. A path may pass through such a form, and the values still count from the given one.", "the_layer_alone_in_rev-vdW-DF2": {"copies_by_their_bonds": {"C to 1 Ni (×3)": 3}}, "search": "The learned potential PET-MAD began 18 scans and 40 guesses with the bonds half made, tried tops in 96 further arrangements of the spectators, and refined the lowest. DFT tried 2 of its lowest paths, and a lower one may exist. Moves between sites, of the spectators too, are taken to be faster than the step.", "known_errors": ["Against 15 barriers of small molecules on Ru, Rh, Ir and NiAl, derived from measurements (three are those of functionals that match molecular beams, one of them RPBE), the mean absolute error was 0.41 eV (46% of the mean size) in rev-vdW-DF2, 0.50 (55%) in r²SCAN+rVV10, 0.35 (39%) in optB88-vdW and 0.16 (18%) in RPBE. On average rev-vdW-DF2 put the 7 from the gas 0.56 eV (77%) too low, the 5 splittings on the surface 0.29 eV (31%) too low and the 3 recombinations 0.28 eV (22%) too high. In rev-vdW-DF2, 29 differences between them of over 0.2 eV (0.87 on average) were 58% off, and 86% had the right sign. So rev-vdW-DF2 missed our pass mark (0.2 eV and 25%, with differences under 50% off and 85% right in sign). RPBE met it. Trends between faces are barely tested. No measured case had a halogen, a precursor or a large ligand, or was on Mo or a silicide.", "That check is of clean faces. Among spectators only two values were checked, water's binding among O on Ru and CO's barrier to burning among O on Rh (with 0.44 of a layer, against the measured 0.5), and the mean absolute error was 0.18 eV (20% of the mean size) in rev-vdW-DF2, 0.33 (37%) in r²SCAN+rVV10, 0.18 (21%) in optB88-vdW and 0.27 (30%) in RPBE. These are too few for a pass.", "A lower arrangement may exist. A fragment that is no step's reactant has seldom had such a start.", "Of 161 random states and tops on covered faces, a search twice as long from another seed found one lower by over 0.1 eV for 29 (18%), by 1.12 eV at most, and only a higher one for 25. It found one for 1 of the 2 that had none.", "In 14 random cases with no spin in the narrower cells, VASP's r²SCAN+rVV10 gave the saddles' heights over their two ends within 0.008 eV of this program's on average (1.0% of their mean size), and 0.04 eV at worst."], "outcome": "The top is a saddle that was converged on DFT's forces, with a negative curvature along its mode. DFT relaxations from its two sides gave the structures before and after it. Those could stop at 0.05 eV/Å, so either may be a shelf and no true minimum.", "top_above_the_reactants_eV": {"covered": {"rev-vdW-DF2": 0.94, "optB88-vdW": 1.03, "RPBE": 1.74}, "clean": {"rev-vdW-DF2": 0.89, "r²SCAN+rVV10": 0.93, "optB88-vdW": 0.89, "RPBE": 1.05}}, "top_above_the_free_molecule_eV": {"covered": {"rev-vdW-DF2": -0.41, "r²SCAN+rVV10": -0.67, "optB88-vdW": -0.29, "RPBE": 1.65, "range": "2.32 eV, 307% of their mean size (0.38 eV without RPBE)", "signs": "differ, but only by RPBE's"}, "clean": {"rev-vdW-DF2": -1.37, "r²SCAN+rVV10": -1.62, "optB88-vdW": -1.27, "RPBE": -0.09}}, "rise_of_the_top_from_the_clean_face_eV": {"rev-vdW-DF2": 0.96, "r²SCAN+rVV10": 0.95, "RPBE": 1.74, "signs": "agree"}, "entrance": "PET-MAD pressed the molecule through the layer onto the slab and lifted it off in several ways, and DFT relaxed only the highest point of the lowest one or two, with the height of its centre held and springs that keep its bonds from stretching far, which can raise it. A point whose layer then moved by over 0.8 Å is passed over, so the easiest way in may be lower. It lay 4.3 Å from the slab, and at -0.34 eV against the free molecule in rev-vdW-DF2. So no clear barrier over the gas was seen, but the potential may hide one further in. The layer moved by up to 0.4 Å in that relaxation, so a point further in may lie higher.", "rates": {"about": "By transition-state theory, at kT/h over the highest in free energy of the top and the two sides, with no tunnelling, diffusion or count of equivalent paths. Where two fragments meet, a constant is per site, and is to be multiplied by both coverages. The adsorbate's atoms vibrate harmonically on a rigid slab, with imaginary modes and those under 50 cm⁻¹ raised to that, which understates the entropy of what is loosely bound. They leave out the layer's own vibrations and the entropy of its arrangements. The products apart have no energy here, so no rise to them is counted.", "°C": [200, 300, 400], "forward": {"rev-vdW-DF2_zero_point_change_to_the_top_eV": 0.04, "rev-vdW-DF2_prefactor_over_the_top_at_300_°C_per_s": "5.9e+11", "log10_rate_constant_per_s": {"rev-vdW-DF2": [1.3, 3.2, 4.4], "r²SCAN+rVV10": [1.1, 2.9, 4.2], "optB88-vdW": [0.4, 2.4, 3.8], "RPBE": [-7.2, -3.9, -1.6], "range": [8.5, 7.1, 6.0], "range_without_RPBE": [0.9, 0.8, 0.6]}}, "from_the_gas": {"about": "Of an ideal gas that is trapped at every collision, and then either leaves or takes this step, on 15 sites a nm². It assumes a free way to where the path begins, which may be a ready hole in the layer, so the real chance may be orders of magnitude lower.", "collisions_per_site_and_s_at_10_Pa": [9300.0, 8500.0, 7800.0], "log10_chance_per_collision_if_the_way_in_is_free": {"rev-vdW-DF2": [-2.7, -3.3, -3.7], "r²SCAN+rVV10": [-0.3, -1.1, -1.8], "optB88-vdW": [-3.9, -4.3, -4.6], "RPBE": [-24.6, -21.4, -19.1], "range": [24.3, 20.3, 17.3], "range_without_RPBE": [3.6, 3.2, 2.8]}}}, "in_rev-vdW-DF2": {"apart": {"SiH3N(CH3)2*": "Si to 2 Ni; H to 1 Ni (×2)", "SiH3*": "Si to 2 Ni; H to 1 Ni"}, "along_the_path": {"before": {"eV_against_the_top_on_the_structures_mesh": -0.06, "parting_N5–Si10_Å": 2.1, "bonded": "N to 1 Si; Si to 2 Ni; H to 1 Ni"}, "top": {"eV_against_the_top_on_the_structures_mesh": 0.0, "parting_N5–Si10_Å": 2.63, "bonded": "N to 1 Si; Si to 2 Ni; H to 1 Ni"}, "after": {"eV_against_the_top_on_the_structures_mesh": -0.56, "parting_N5–Si10_Å": 3.7, "bonded": "N to 1 Ni and 1 Si; Si to 2 Ni; H to 1 Ni"}}, "at_the_top": {"bonds_to_the_slab_Å": {"N5–Si(s)": [1.86], "Si10–Ni(s)": [2.28, 2.29], "H11–Ni(s)": [1.61]}, "own_bonds_Å": {"C1–N5": 1.46, "N5–C6": 1.46, "Si10–H11": 1.7, "Si10–H12": 1.49, "Si10–H13": 1.49}, "bader_charge_e": -0.54, "bader_charges_e": {"C1": 0.32, "N5": -1.31, "C6": 0.32, "Si10": 1.89}, "work_function_eV": {"the_layer_alone": 4.24, "with_it": 4.01}, "wavenumbers_cm-1": "92i 107 151 174 224 229 249 267 291 304 341 484 487 549 710 780 911 977 1038 1063 1105 1135 1171 1216 1383 1403 1410 1424 1430 1448 1534 2157 2182 2875 2877 2930 2933 3013 3018", "to_the_nearest_spectators_Å": ["H13–H(l) 1.68", "H12–H(l) 1.68", "H11–H(l) 2.34"], "structure_Å": "C1 0.00 0.00 2.15; H2 -0.40 -0.45 3.08; H3 0.78 0.73 2.44; H4 0.47 -0.79 1.55; N5 -1.08 0.64 1.40; C6 -1.71 1.69 2.20; H7 -0.96 2.42 2.57; H8 -2.45 2.23 1.60; H9 -2.21 1.25 3.08; Si10 -2.88 -1.27 1.37; H11 -4.08 -2.47 1.49; H12 -1.88 -1.97 2.23; H13 -3.53 -0.36 2.35; Si(s) -0.89 0.89 -0.43; Ni(s) -2.47 -0.77 -0.82; Ni(s) -4.11 -2.47 -0.12; H(l) -4.41 0.92 1.69; H(l) -0.50 -2.81 1.79; H(l) -5.33 -4.39 1.97"}}, "doubts": ["Some of these results are doubtful; see the notes after them."], "notes_on_the_results": {"doubts": ["On PET-MAD 9 of 56 starts of SiH3N(CH3)2* broke up, so it may split where it reaches the slab, as most of those starts put it in a ready hole in the layer. Its state is only the lowest that stayed whole.", "In rev-vdW-DF2 1 of 5 starts of SiH3N(CH3)2* on the clean face didn't stay as they were. The lowest of those became SiH2N(CH3)2* + H*, 0.04 eV below the given state, which may be short-lived.", "On PET-MAD 17 of 112 starts of SiH3N(CH3)2* on the clean face broke up, so it may split as it lands. Its state is only the lowest that stayed whole."]}, "run_times": ["a search for a fragment's layers with the learned potential PET-MAD (152 atoms): 7,235 s on 16 vCPUs (AMD EPYC).", "anneals by molecular dynamics, and relaxations with a learned potential, and not DFT (96 atoms): 108 s on one shared H100.", "relaxations with a learned potential, and not DFT (96 atoms): 2 s on one shared H100.", "rev-vdW-DF2 relaxation of a slab in our DFT code, 5 runs (96 atoms): 134 to 288 s each on 16 vCPUs (AMD EPYC).", "rev-vdW-DF2 single point on a slab in our DFT code, with a search for lower electronic states, 3 runs (96 to 109 atoms): 38 to 431 s each on 16 vCPUs (AMD EPYC).", "a search for a fragment's poses with the learned potential PET-MAD (85 atoms): 817 s on 16 vCPUs (AMD EPYC).", "a search for a step's saddles with the learned potential PET-MAD, 2 runs (85 to 109 atoms): 651 to 2,388 s each on 16 vCPUs (AMD EPYC).", "a search for a fragment's poses among spectators with the learned potential PET-MAD (109 atoms): 1,320 s on 16 vCPUs (Intel Xeon).", "rev-vdW-DF2 search for a saddle and its ends in our DFT code, with the learned potential PET-MAD choosing the steps (109 atoms): 792 s on 16 vCPUs (Intel Xeon).", "r²SCAN+rVV10 single point on a slab in our DFT code, with a search for lower electronic states, 2 runs (96 to 109 atoms): 183 to 222 s each on 16 vCPUs (AMD EPYC, Intel Xeon).", "optB88-vdW single point on a slab in our DFT code, with a search for lower electronic states, 2 runs (96 to 109 atoms): 49 to 65 s each on 16 vCPUs (AMD EPYC).", "RPBE single point on a slab in our DFT code, with a search for lower electronic states, 2 runs (96 to 109 atoms): 42 to 63 s each on 16 vCPUs (AMD EPYC).", "rev-vdW-DF2 force constants of an adsorbate by finite differences in our DFT code, 3 runs (109 atoms): 404 to 969 s each on 16 vCPUs (AMD EPYC, Intel Xeon)."]}